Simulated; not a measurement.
{"formula": "Tl2CaP4O12", "space_group": "I-4", "property": "effective masses", "method": {"name": "r²SCAN without spin–orbit coupling or phonons, as the bare bands' conductivity masses, averaged over each edge's carriers at 300 K", "program": "The DFT code and BoltzTraP2 26.3.1", "known_error": "Without spin–orbit coupling, masses in compounds of Tl, Pb, Bi, Po or At can be far off, and in our tests on two lead chalcogenides were about four times the measured ones or more."}, "notes": ["A carrier's mass is the harmonic mean over directions.", "The distance to the next band is the least at one k-point, among the states within 0.1 eV of the edge.", "Spin–orbit coupling on its heavy atoms can change the masses markedly.", "Coordinates of k are in the reciprocal axes of the conventional cell.", "The remaining notes are on the crystal's structure and ground state.", "The gap in r²SCAN is typically 20 to 30% too narrow, by our tests.", "With spin–orbit coupling a gap in r²SCAN is usually too narrow, so it needn't be nearer the real one than the gap without."], "structure": {"cell": {"a": 7.527, "c": 9.937}, "sites": [["Tl", "4e", 0, 0, 0.1675], ["Ca", "2c", 0, 0.5, 0.25], ["P", "8g", 0.1586, 0.2137, 0.5308], ["O", "8g", 0.0488, 0.8108, 0.5709], ["O", "8g", 0.1206, 0.6801, 0.0483], ["O", "8g", 0.1828, 0.7407, 0.342]], "relaxed_in": "r²SCAN", "starting_structure": "a guess, made by putting other elements into another crystal's structure, and relaxing or resizing it with learned potentials"}, "values": {"electron_mass_mₑ": 1.3, "electron_masses_by_direction_mₑ": {"in the ab plane": 2.5, "along c": 0.69}, "electron_density_of_states_mass_mₑ": 3.3, "effective_density_of_conduction_states_at_300_K_per_cm3": 1.5e+20, "conduction_bottom_at": "near k = (0.67, 0, 0)", "distance_to_the_next_conduction_band_eV": 0.56, "hole_mass_mₑ": 2.5, "hole_masses_by_direction_mₑ": {"in the ab plane": 2.0, "along c": 4.8}, "hole_density_of_states_mass_mₑ": 2.5, "effective_density_of_valence_states_at_300_K_per_cm3": 1e+20, "valence_top_at": "Γ", "distance_to_the_next_valence_band_eV": 0.65}, "ground_state": {"method": "r²SCAN", "program": "dft", "energy_above_hull_meV_per_atom": 0, "magnetic_order": "none"}, "run_times": {"this_property": ["r²SCAN single point with band energies, 2 runs (19 atoms, 45 k-points): 17 s (bands at 1 k-point) and 27 s (bands at 32 k-points) on 4 vCPUs (Intel Xeon).", "r²SCAN single point with band energies, 4 runs (19 atoms, 45 k-points): from 36 s (bands at 253 k-points) to 74 s (bands at 320 k-points) on 16 vCPUs (Intel Xeon), summing to 3.5 min.", "BoltzTraP2, band interpolation and Boltzmann transport (19 atoms, 3 bands, 458 irreducible k-points): 5 s on 4 vCPUs (AMD EPYC).", "Together these used 60 vCPU-minutes."]}}